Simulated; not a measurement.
{"formula": "Li4BiMnO6", "space_group": "C2", "property": "orbital make-up of the electronic states", "method": {"name": "r²SCAN+U (U = 1.7 eV on Mn), with Löwdin's projections of the states", "program": "our DFT code", "known_error": "In our tests on eleven compounds of Cr to Ni, VASP's U, which acts on other orbitals than our DFT code's, gave the d states 1 to 9 points more of the valence edge, in one made the lowest empty state another band's, and moved the d states' centre up by up to 0.4 eV and the anion's p down by up to 0.6 in the five where those were compared, while another choice of orbitals often changes a share by 10 to 60% of itself."}, "notes": ["Our DFT code projects the states on free atoms' orbitals, made orthogonal by Löwdin's method, and our own script averages over energy, so counts and shares are approximate.", "A shell's centre is the mean energy of the middle 80% of its filled states, over all its element's atoms, and its marks are the means around their 10% and 90% points. Its count includes its share of the bonds, so a formally empty shell has one too.", "What a shell has below the lowest energy that is counted, as in the 2s bands of N, O and F, is left out, so its count can be short.", "Energies are from the valence-band top, and states are counted down to −12 eV, or −17 for Bi 6s. A shell may have gaps between its marks, so its centre is a mean and needn't be a level. Weight in a distant band can pull a mark far out, and the centre too.", "The U lowers the filled states of the shell that it acts on and raises the empty ones, so these figures depend on its size.", "The shares of the highest filled and the lowest empty state are means over any states that are degenerate with them. Those within 0.3 eV can differ, since a flatter band nearby can outweigh that state.", "The rest of the states lies in shells that aren't named, such as most elements' outer s, or in no orbital, as between the atoms. Most metals' empty p shells aren't projected on, so their neighbours' counts and shares take in part of that weight.", "These states are calculated without spin–orbit coupling, which would split Bi 6p.", "The remaining notes are on the crystal's structure and ground state.", "In our tests on oxides, the gap in r²SCAN with a U missed measured ones by 0.5 eV on average, and was about as often too wide as too narrow.", "r²SCAN+U can choose the wrong magnetic order, or give one to a crystal that really has none."], "caution": "The crystal's structure or ground state is in some doubt; see the notes after the results.", "structure": {"cell": {"a": 5.19, "b": 9.258, "c": 5.145, "beta": 107.85}, "sites": [["Li", "2a", 0, 0, 0], ["Li", "2a", 0, 0.3094, 0], ["Li", "2a", 0, 0.6696, 0], ["Li", "2b", 0, 0.1573, 0.5], ["Bi", "2b", 0, 0.4927, 0.5], ["Mn", "2b", 0, 0.8232, 0.5], ["O", "4c", 0.2344, 0.8266, 0.2765], ["O", "4c", 0.2357, 0.6556, 0.7431], ["O", "4c", 0.2492, 0.4779, 0.2552]], "relaxed_in": "r²SCAN+U (U = 1.7 eV on Mn)", "starting_structure": "a calculated one from the Open Quantum Materials Database"}, "values": {"filled_shells": {"Bi 6s": {"electrons_per_atom": 1.0, "centre_eV": -10.01, "lower_mark_eV": -10.1, "upper_mark_eV": -9.0}, "Bi 6p": {"electrons_per_atom": 1.1, "centre_eV": -5.49, "lower_mark_eV": -6.2, "upper_mark_eV": -3.6}, "Mn 3d": {"electrons_per_atom": 4.9, "centre_eV": -4.02, "lower_mark_eV": -6.0, "upper_mark_eV": -1.3}, "O 2p": {"electrons_per_atom": 5.1, "centre_eV": -3.43, "lower_mark_eV": -5.7, "upper_mark_eV": -2.0}}, "shares_within_0.3_eV_of_the_valence_band_top_percent": {"O 2p": 56, "Mn 3d": 39, "Bi 6p": 1, "the rest": 4}, "shares_within_0.3_eV_of_the_conduction_band_bottom_percent": {"O 2p": 45, "Mn 3d": 28, "Bi 6s": 12, "Bi 6p": 1, "the rest": 15}, "shares_of_the_highest_filled_state_percent": {"O 2p": 58, "Mn 3d": 38, "the rest": 3}, "shares_of_the_lowest_empty_state_percent": {"O 2p": 47, "Bi 6s": 20, "Mn 3d": 4, "the rest": 29}}, "ground_state": {"method": "r²SCAN+U", "program": "our DFT code", "energy_above_hull_meV_per_atom": 88, "magnetic_order": "antiferromagnetic"}, "notes_on_the_results": {"notes": ["The remaining notes are on the crystal's structure and ground state.", "The electrons with a U may settle in several states, and this is the lowest that a search found in this cell."]}, "run_times": {"this_property": ["Our DFT code, r²SCAN+U single point with density of states (24 atoms, 75 k-points, 924-point k-mesh for the density of states, spin-polarised): 4.1 min on 16 vCPUs (Intel Xeon)."]}}